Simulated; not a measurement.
{"formula": "NiIr3Zn4", "space_group": "I4/mmm", "property": "relaxed structure and formation energy", "method": {"name": "r²SCAN", "program": "our DFT code", "known_error": "On alloys and other crystals with few anions or none in our tests, it missed measured formation enthalpies by 0.05 eV per atom and volumes by 1.5% on average. Its competing phases and elements may have used any of our builds. Put on one zero, their energies agreed within 0.13 meV per atom in nine of ten, but about one magnetic run in fifty ended in another state."}, "notes": ["A learned potential took the relaxation's first steps, and DFT finished it. No distortion of lower symmetry was looked for, except any that an order of spins or orbitals brings, so the crystal may be unstable against one.", "The values with spin–orbit coupling rest on a further run, with no atom moved. All the others leave it out. In our tests on six compounds, our DFT code and VASP differed by 0.01 eV per atom on average in the coupling's effect on the formation energy.", "The hull is built from a list of measured and predicted phases of these elements, in the same method. Most of those were relaxed by a learned potential and then loosely by DFT, which in a few left the potential's cell as it was.", "In our tests the cohesive energies of 22 transition metals missed by 0.4 eV per atom on average, and a compound carries its elements' errors in proportion.", "The states at the Fermi level are averaged over about 0.1 eV.", "A label such as Ir1 counts that element's sites, in the structure's order.", "The formation energy is relative to ferromagnetic fcc Ni, fcc Ir and hcp Zn.", "Our list of phases has no other structure of this formula, so none was compared."], "values": {"formation_energy_eV_per_atom": -0.211, "energy_above_hull_meV_per_atom": 38, "cohesive_energy_eV_per_atom": 4.2, "band_gap_eV": 0.0, "states_at_fermi_level_per_eV_per_atom": 0.47, "unenhanced_sommerfeld_coefficient_mJ_per_K2_per_mol_of_atoms": 1.11, "density_g_per_cm3": 14.18, "volume_Å3_per_atom": 13.12, "magnetic_order": "none", "formation_energy_with_spin_orbit_eV_per_atom": -0.197, "band_gap_with_spin_orbit_eV": 0.0, "states_at_fermi_level_with_spin_orbit_per_eV_per_atom": 0.51, "dimensions_of_bonding": 3, "is_polar": false, "nearest_neighbours_Å": {"Ir–Zn": 2.56, "Ni–Zn": 2.56}, "neighbours": {"Ni": "8 Zn at 2.56 Å and 6 Ir at 2.97 Å", "Ir1": "8 Zn at 2.56 Å, 2 Ir at 2.96 Å and 4 Ni at 2.97 Å", "Ir2": "8 Zn at 2.59 Å, 5 Ir (1 at 2.96 and 4 at 2.97 Å) and 1 Ni at 2.97 Å", "Zn": "2 Ni at 2.56 Å, 6 Ir (2 at 2.56 and 4 at 2.59 Å) and 6 Zn (1 at 2.91, 4 at 2.97 and 1 at 3.03 Å)"}, "lowest_mixture_of_other_formulas": [{"formula": "IrZn", "space_group": "C2/m", "share_of_atoms": 0.5, "formation_energy_eV_per_atom": -0.24, "structure_is_from": "OQMD"}, {"formula": "NiIrZn2", "space_group": "P4/mmm", "share_of_atoms": 0.5, "formation_energy_eV_per_atom": -0.256, "structure_is_from": "Alexandria"}], "energy_above_that_mixture_meV_per_atom": 38}, "structure": {"cell": {"a": 4.207, "c": 11.867}, "sites": [["Ni", "2a", 0, 0, 0], ["Ir", "2b", 0, 0, 0.5], ["Ir", "4e", 0, 0, 0.2503], ["Zn", "8g", 0, 0.5, 0.1225]], "relaxed_in": "r²SCAN", "before_relaxation": {"source": "a calculated one from the Alexandria database", "space_group": "I4/mmm", "cell": {"a": 4.25, "c": 12.068}, "sites": [["Ni", "2a", 0, 0, 0], ["Ir", "2b", 0, 0, 0.5], ["Ir", "4e", 0, 0, 0.2506], ["Zn", "8g", 0, 0.5, 0.1226]]}}, "notes_on_the_results": {"notes": ["No lower state came from starting with parallel or opposed spins. The first, coarse run had moments, which died in the relaxation."]}, "run_times": {"relaxation_and_ground_state": ["The learned potential PET-OMat, first guess at the structure, which DFT may not use (8 atoms): 12 s on 4 vCPUs (AMD EPYC).", "Our DFT code, r²SCAN single point, 8 runs: from 7 s (8 atoms, 288 k-points, light settings) to 26 s (16 atoms, 144 k-points, spin-polarised, light settings) on 4 vCPUs (AMD EPYC), summing to 1.8 min.", "Our DFT code, r²SCAN single point (16 atoms, 144 k-points, spin-polarised, light settings): 18 s on 16 vCPUs (AMD EPYC).", "Our DFT code, r²SCAN relaxation, 3 runs (8 atoms): from 10 s (864 k-points, 4 steps) to 14 s (400 k-points, spin-polarised, 5 steps) on 16 vCPUs (AMD EPYC), summing to 35 s.", "Our DFT code, r²SCAN single point with band energies (8 atoms, 400 k-points, bands at 184 k-points): 16 s on 4 vCPUs (AMD EPYC).", "Our DFT code, r²SCAN single point with density of states (8 atoms, 243 k-points, 1,944-point k-mesh for the density of states): 18 s on 4 vCPUs (AMD EPYC).", "Our DFT code, r²SCAN+SOC single point with density of states (8 atoms, 243 k-points, 1,944-point k-mesh for the density of states): 16 s on 16 vCPUs (AMD EPYC).", "Together these used 28 vCPU-minutes."]}}